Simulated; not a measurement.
{"formula": "MgSc2HfN4", "space_group": "P2/m", "property": "Seebeck coefficient against doping and temperature", "of": {"carriers": "electrons"}, "method": {"name": "Boltzmann equation at a constant relaxation time, on HSE06's bands with spin–orbit coupling, as our own script fitted them to its levels and r²SCAN's", "program": "The DFT code and BoltzTraP2 26.3.1", "known_error": "In our tests on five undoped semimetals at 300 K, it had the wrong sign in two, and missed the measured coefficients by 8 to 79 μV/K, while it gave another, Fe₂VAl, a false gap of about 1 eV. In later tests with the DFT code on ScAs and WSi₂, whose bands overlap by over 1 eV, it had the right signs, and missed their small coefficients by up to 7 μV/K. In our tests on 16 doped crystals with gaps under 1 eV in r²SCAN, it missed 66 measured coefficients by 20 μV/K in the median, and nine in ten by under 70."}, "notes": ["BoltzTraP2 interpolated the bands from 343 k-points that symmetry leaves distinct, and misses further points near the edges by about 1 meV.", "Each mass is that of one parabolic band with as many electrons and the same conductivity or Seebeck coefficient. Those are of the electrons alone, and count the undoped crystal's own among them.", "The values without an axis are for grains of all orientations side by side. In so low a symmetry the axes are the conductivity's principal ones, which are found anew at each doping and temperature.", "While one sign of carrier conducts, the coefficient depends on how the relaxation time changes with energy, and not on its length. The second set of values has scattering in proportion to the density of states, which in doped crystals missed measurements by more, nearly always falling short, and sometimes had the wrong sign.", "Doping only moves the Fermi level in the static crystal's bands, which is crude at 10²¹ per cm³. Phonon drag and polarons are left out, and whether the crystal can be so doped or so heated isn't calculated."], "caution": "Some of these results are doubtful; see the notes after them.", "structure": {"cell": {"a": 5.462, "b": 3.182, "c": 5.478, "beta": 109.05}, "sites": [["Mg", "1a", 0, 0, 0], ["Sc", "1f", 0, 0.5, 0.5], ["Sc", "1g", 0.5, 0, 0.5], ["Hf", "1e", 0.5, 0.5, 0], ["N", "2m", 0.2563, 0, 0.754], ["N", "2n", 0.2582, 0.5, 0.2519]], "relaxed_in": "r²SCAN", "starting_structure": "a calculated one from the Alexandria database"}, "values": {"net_doping_per_cm3": [1e+18, 1e+19, 1e+20, 1e+21], "seebeck_coefficient_microvolt_per_K": {"300 K": [-384, -196, -62, null], "600 K": [-477, -284, -117, null], "900 K": [-394, -338, -162, null]}, "seebeck_coefficient_with_scattering_by_density_of_states_microvolt_per_K": {"300 K": [-331, -150, -35, null], "600 K": [-422, -230, -72, null], "900 K": [-422, -279, -106, null]}, "seebeck_coefficient_by_axis_microvolt_per_K": {"best conducting": {"300 K": [-384, -196, -62, null], "600 K": [-478, -284, -118, null], "900 K": [-436, -339, -162, null]}, "second": {"300 K": [-384, -196, -63, null], "600 K": [-478, -284, -118, null], "900 K": [-437, -339, -162, null]}, "third": {"300 K": [-380, -192, -57, null], "600 K": [-461, -275, -106, null], "900 K": [196, -310, -168, null]}}, "conductivity_over_relaxation_time_1e18_per_ohm_m_s": {"300 K": [0.11, 1.0, 9.7, null], "600 K": [0.1, 1.0, 9.4, null], "900 K": [0.14, 0.96, 9.1, null]}, "conductivity_over_relaxation_time_by_axis_1e18_per_ohm_m_s": {"best conducting": {"300 K": [0.16, 1.5, 14, null], "600 K": [0.15, 1.5, 14, null], "900 K": [0.2, 1.4, 13, null]}, "second": {"300 K": [0.15, 1.5, 14, null], "600 K": [0.14, 1.4, 14, null], "900 K": [0.2, 1.4, 13, null]}, "third": {"300 K": [0.011, 0.11, 0.95, null], "600 K": [0.01, 0.1, 0.89, null], "900 K": [0.029, 0.096, 0.85, null]}}, "undoped_seebeck_coefficient_microvolt_per_K": {"600 K": -300, "900 K": -220}, "undoped_seebeck_coefficient_with_scattering_by_density_of_states_microvolt_per_K": {"600 K": -553, "900 K": -411}, "undoped_seebeck_coefficient_by_axis_microvolt_per_K": {"best conducting": {"600 K": -444, "900 K": -327}, "second": {"600 K": -455, "900 K": -331}, "third": {"600 K": 608, "900 K": 477}}, "undoped_conductivity_over_relaxation_time_1e18_per_ohm_m_s": {"600 K": 0.0045, "900 K": 0.093}, "undoped_conductivity_over_relaxation_time_by_axis_1e18_per_ohm_m_s": {"best conducting": {"600 K": 0.0059, "900 K": 0.12}, "second": {"600 K": 0.0057, "900 K": 0.12}, "third": {"600 K": 0.0019, "900 K": 0.038}}, "undoped_carriers_of_each_sign_per_cm3": {"600 K": 3.2e+16, "900 K": 7.1e+17}, "fermi_level_above_the_conduction_band_bottom_eV": {"300 K": [-0.05, 0.02, 0.17, null], "600 K": [-0.16, -0.03, 0.16, null], "900 K": [-0.26, -0.1, 0.13, null]}, "conductivity_mass_in_electron_masses": {"300 K": [0.27, 0.27, 0.29, null], "600 K": [0.28, 0.28, 0.3, null], "900 K": [0.29, 0.29, 0.31, null]}, "seebeck_mass_in_electron_masses": {"300 K": [0.43, 0.43, 0.46, null], "600 K": [0.44, 0.45, 0.47, null], "900 K": [0.47, 0.47, 0.49, null]}, "highest_power_factor_over_relaxation_time_1e10_W_per_m_K2_s": {"300 K": 4.4, "600 K": 13, "900 K": 27}, "doping_at_that_power_factor_per_cm3": {"300 K": 3e+19, "600 K": 9e+19, "900 K": 7e+20}, "seebeck_coefficient_at_that_power_factor_microvolt_per_K": {"300 K": -131, "600 K": -124, "900 K": -72}, "with_a_coefficient_of_at_least_100_microvolt_per_K": {"highest_power_factor_over_relaxation_time_1e10_W_per_m_K2_s": {"900 K": 26}, "doping_at_that_power_factor_per_cm3": {"900 K": 3e+20}, "seebeck_coefficient_at_that_power_factor_microvolt_per_K": {"900 K": -101}}, "gap_of_these_bands_eV": 0.72}, "ground_state": {"method": "r²SCAN", "program": "dft", "energy_above_hull_meV_per_atom": 28, "magnetic_order": "none"}, "notes_on_the_results": {"notes": ["The bands are r²SCAN's, corrected by a fit to HSE06's own levels at 63 k-points. Near the edges the fit misses a point that is left out of it by about 4 meV, on average.", "The bands have a gap of 0.72 eV, against a gap of 0.15 eV in r²SCAN with spin–orbit coupling.", "Within 0.3 eV of their bottom, the conduction bands have minima at Γ (one valley).", "The undoped crystal's own electrons and holes change the coefficient by 10 μV/K or more up to 10¹⁸ per cm³ at 900 K, and the second set's often at heavier doping and lower temperature too. Those values hang on the gap, and on giving electrons and holes the same relaxation time.", "The undoped values hang on the gap, and the coefficient above all on the assumption that electrons and holes have the same relaxation time. At 600 K they hold only for a perfect crystal, since a real one's defects can outnumber so few carriers. At 300 K the gap is too wide for the sums to give them.", "A null Seebeck coefficient at one doping is where the Fermi level would lie over 0.5 eV beyond the gap, which wasn't calculated.", "The highest power factor is sought among the dopings of 10¹⁷ to 10²¹ per cm³ that give the coefficient the carriers' own sign, and leave the Fermi level within 0.5 eV of the gap. At 900 K it is still rising at one of those limits. At 900 K its coefficient is under 100 μV/K in size, so the carriers' own conduction of heat would leave a poor thermoelectric.", "The remaining notes are on the crystal's structure and ground state.", "In r²SCAN, a gap as narrow as this crystal's is often half the real one, or less."]}, "run_times": {"this_property": ["r²SCAN+SOC single point with band energies, 4 runs (8 atoms, 224 k-points): from 10 s (bands at 126 k-points) to 13 s (bands at 130 k-points) on 16 vCPUs (AMD EPYC), summing to 45 s.", "Gaussian-process model of a hybrid's correction to the bands, 3 runs: 1 to 2 s each on 4 vCPUs (Intel Xeon), summing to 5 s.", "HSE06+SOC single point with band energies, 2 runs (8 atoms, 54 k-points, light settings): 21 s (bands at 19 k-points) and 63 s (bands at 24 k-points) on 16 vCPUs.", "BoltzTraP2, band interpolation and Boltzmann transport (8 atoms, 5 bands, 343 irreducible k-points): 8 s on 4 vCPUs (Intel Xeon).", "BoltzTraP2, band interpolation and search for valleys (8 atoms, 5 bands, 343 irreducible k-points): 7 s on 4 vCPUs (Intel Xeon).", "Together these used 36 vCPU-minutes."]}}